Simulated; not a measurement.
{"formula": "EuAmV2O8", "space_group": "I-4m2", "property": "Bader charges", "method": {"name": "r²SCAN, with Bader's analysis of the density", "program": "our DFT code", "known_error": "In our tests on over 100 crystals, our DFT code's and VASP's mean charges of an element differed by 0.01 e in the median, and by about 0.3 e at most, in perchlorates, where our DFT code's match a calculation with all the electrons."}, "notes": ["A Bader charge is not an oxidation state: in a salt it's usually smaller, and in an alloy it also counts how the atoms share the space.", "Our own script averages the atoms' charges, and gives any maximum of the density on a bond between two like atoms of a non-metal or metalloid to those atoms.", "Electrons between the atoms, as in an electride, count as an atom's unless the density has a maximum there.", "The values leave out spin–orbit coupling.", "The remaining notes are on the crystal's structure and ground state.", "Nearly all the compounds of Am from which the hull is built are copies of like elements' compounds, so a missing competing phase is likelier than usual.", "r²SCAN can make the volume of a compound of divalent Eu 5% too small. It also binds trivalent Eu too weakly, by about 0.6 eV for each Eu atom beyond its usual error, in our test against measurement.", "A partly filled 5f shell has several states in r²SCAN, and a calculation can end in one that is up to 0.1 eV per atom above the lowest, with another gap and another ranking of the magnetic orders. In our tests against measurement, r²SCAN bound trivalent americium too weakly, by about 0.8 eV for each Am atom, and tetravalent by 0.4. So it can make americium divalent where it really isn't.", "The ground state's moments on americium are the spins alone, without the orbital moments that spin–orbit coupling brings. In trivalent americium, the usual kind, the orbital moment cancels the spin, so americium may really have no moment.", "r²SCAN can give a metal moments that are too large, or that the real one lacks, and can choose the wrong order."], "caution": "The crystal's structure or ground state is in some doubt; see the notes after the results.", "values": {"mean_charges_e": {"Eu": 2.11, "Am": 2.32, "V": 2.26, "O": -1.12}, "mean_basin_volumes_Å3": {"Eu": 14.9, "Am": 16.4, "V": 7.5, "O": 15.4}}, "structure": {"cell": {"a": 7.28, "c": 6.392}, "sites": [["Eu", "2a", 0, 0, 0], ["Am", "2c", 0, 0.5, 0.25], ["V", "2b", 0, 0, 0.5], ["V", "2d", 0, 0.5, 0.75], ["O", "8i", 0.1822, 0, 0.6692], ["O", "8i", 0.32, 0, 0.0784]], "relaxed_in": "r²SCAN", "starting_structure": "a guess, made by putting other elements into another crystal's structure, with its cell estimated from like compounds, by learned potentials and a fit to DFT's volumes"}, "ground_state": {"method": "r²SCAN", "program": "our DFT code", "energy_above_hull_meV_per_atom": 0, "magnetic_order": "ferromagnetic", "kind_of_order_is_decided_in_this_method": false}, "notes_on_the_results": {"notes": ["The remaining notes are on the crystal's structure and ground state.", "Its Eu has a moment of about 6 μB, which marks it as trivalent, or nearly so. The real trivalent ion has no moment in its ground state, since its orbital moment, which is left out here, cancels its spin. r²SCAN also puts its one empty majority-spin 4f level at or just above the Fermi level, which closes any real gap or makes it far too narrow.", "The magnetic order is undecided, since the lowest states are too close to rank with confidence.", "A distortion to a lower symmetry strains the crystal by up to 0.9% and shifts atoms by up to 0.02 Å, which is averaged out in the structure that is given.", "The ground state's Fermi level lies less than 0.1 eV below a gap of about 0.4 eV, with 1 hole between them for every 12 atoms. r²SCAN puts europium's filled 4f states too high, which often closes a gap, and then makes its magnetic order unreliable. In that functional the crystal's electrons nearly fill whole bands, so the real one may well be a semiconductor. r²SCAN puts the filled 5f levels of americium too high and the empty ones too low, which can close a gap, and then makes its magnetic order unreliable."]}, "run_times": {"this_property": ["Our DFT code, r²SCAN single point with Bader charges (24 atoms, 256 k-points, spin-polarised): 8.7 min on 16 vCPUs (Intel Xeon)."]}}